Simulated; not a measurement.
{"formula": "Zn5Se4S", "space_group": "P3m1", "property": "piezoelectric response", "method": {"name": "r²SCAN, from the Berry phases and stresses of strained cells, the Born charges and the vibrations at Γ, at 0 K", "program": "dft", "known_error": "In our tests of r²SCAN on three crystals like wurtzite, d₃₃ was 2 to 20% from the measured one, and a soft crystal's coefficients, or those whose electrons' and atoms' parts largely cancel, can be much further off."}, "notes": ["The coefficients are the independent ones of one domain, in Voigt's notation, with x along a and y in the plane of a and b. e is for a held strain, and d for a free crystal. Both change sign in the inverted crystal.", "The remaining notes are on the crystal's structure and ground state.", "The gap in r²SCAN is typically 20 to 30% too narrow, by our tests."], "caution": "Some of these results are doubtful; see the notes after them.", "structure": {"cell": {"a": 3.962, "c": 32.532}, "sites": [["Zn", "1a", 0, 0, 0], ["Zn", "1a", 0, 0, 0.1954], ["Zn", "1a", 0, 0, 0.3905], ["Zn", "1a", 0, 0, 0.5936], ["Zn", "1a", 0, 0, 0.7967], ["Zn", "1b", "1/3", "2/3", 0.0934], ["Zn", "1b", "1/3", "2/3", 0.2888], ["Zn", "1b", "1/3", "2/3", 0.4921], ["Zn", "1b", "1/3", "2/3", 0.6952], ["Zn", "1b", "1/3", "2/3", 0.8982], ["Se", "1a", 0, 0, 0.1197], ["Se", "1a", 0, 0, 0.3151], ["Se", "1a", 0, 0, 0.5182], ["Se", "1a", 0, 0, 0.7213], ["Se", "1a", 0, 0, 0.9243], ["Se", "1b", "1/3", "2/3", 0.4166], ["Se", "1b", "1/3", "2/3", 0.6197], ["Se", "1b", "1/3", "2/3", 0.8228], ["S", "1b", "1/3", "2/3", 0.0215], ["S", "1b", "1/3", "2/3", 0.2169]], "relaxed_in": "r²SCAN", "starting_structure": "a calculated one from the Alexandria database"}, "values": {"largest_longitudinal_e_C_per_m2": 0.08, "largest_longitudinal_d_pC_per_N": 1.3, "largest_shear_d_pC_per_N": 2.3, "size_of_hydrostatic_d_pC_per_N": 0.5, "largest_longitudinal_g_mV_m_per_N": 15.9, "largest_thickness_coupling_k2_percent": 0.1, "largest_shear_thickness_coupling_k2_percent": 0.2, "largest_clamped_film_e31f_C_per_m2": 0.09, "largest_harvesting_figure_GPa": 0.09, "e_C_per_m2": {"e15": 0.05, "e22": -0.03, "e31": 0.07, "e33": -0.06}, "d_pC_per_N": {"d15": 2.0, "d22": -0.6, "d31": 0.6, "d33": -0.8}, "elastic_constants_GPa": {"C11": 110, "C12": 50.5, "C13": 38.3, "C33": 131, "C44": 25.3, "C14": -0.3}}, "ground_state": {"method": "r²SCAN", "program": "dft", "energy_above_hull_meV_per_atom": 12, "magnetic_order": "none"}, "notes_on_the_results": {"notes": ["The longitudinal e is largest in size along (x, y, z) = (0.00, −0.90, 0.44), at +0.08 C/m². Of that, −0.33 comes from the electrons with the atoms held, and +0.41 from the atoms' shifts, to which the vibration at 211 cm⁻¹ (54% Zn and 46% Se, by kinetic energy) gives +0.21.", "A plate's most nearly longitudinal thickness vibration has a coupling k² of up to 0.1%, with the plate's normal along (x, y, z) = (0.00, −0.89, 0.46). Along it, the static permittivity with the cell held is 9.1, and the stiffness against stretching is 103 GPa. A shear thickness vibration's k² is up to 0.2%, with the normal along (x, y, z) = (0.00, −0.55, 0.84). Its motion is along (x, y, z) = (0.00, 0.91, 0.42), with an e of 0.07 C/m² in size and a stiffness at zero field of 36.9 GPa. The static permittivity along that normal is 9.3.", "In a film that its substrate holds in the plane, the transverse coefficient e₃₁,f, which is the charge on its faces for a stretch in the plane, is up to 0.09 C/m² in size, with the film's normal along (x, y, z) = (0.00, 0.07, 1.00). With that normal, e₃₁,f is +0.09 C/m² for a stretch along (x, y, z) = (1.00, 0.00, 0.00), against +0.08 for one across that. Of the +0.09, −0.58 comes from the electrons with the atoms held, and +0.67 from the atoms' shifts, to which the vibration at 206 cm⁻¹ (50% Se and 49% Zn, by kinetic energy) gives +0.57. The harvesting figure e₃₁,f²/ε is up to 0.09 GPa, with the normal along (x, y, z) = (0.00, 0.07, 1.00), where the film's relative permittivity is 9.5.", "In size, the largest longitudinal d is 1.3 pC/N, along (x, y, z) = (0.00, −0.90, 0.43). The largest voltage coefficient g of a plate with electrodes on its faces, which is d over the free crystal's permittivity, both along its normal, is 15.9 mV m/N, along (x, y, z) = (0.00, −0.90, 0.43). The largest shear coefficient of any cut is 2.3 pC/N in size, with the field along a, and the shear in a plane that contains the field. The hydrostatic coefficient, which is the polarisation that an equal pressure on all sides gives, is 0.5 pC/N in size. For a field along the polar axis, in whichever sense gives the larger result, the least of the three principal strain coefficients is −0.6 pC/N. That is no further from zero than its error of 0.8 pC/N, so its sign isn't settled.", "No total e here reaches 0.1 C/m², and two programs' values can differ by 0.02 C/m², so e and the figures that follow from it are rough."]}, "run_times": {"this_property": ["r²SCAN DFPT Γ-point phonons, permittivity and Born charges with their ground state (20 atoms, 49 k-points, 162-point k-mesh for the density and further k-points of its own for the field's response): 5.0 min on 16 vCPUs (Intel Xeon).", "r²SCAN single point with Berry-phase polarisation (20 atoms, 81 k-points): 41 s on 4 vCPUs (Intel Xeon).", "r²SCAN single point with Berry-phase polarisation, 4 runs (20 atoms, 81 k-points): 12 to 36 s each on 16 vCPUs, summing to 93 s.", "Together these used 1.8 vCPU-hours."]}}